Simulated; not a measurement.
{"formula": "MnIrO4", "space_group": "Cmmm", "property": "a calculation that gave no result", "of": {"calculation": "the spins' linear response", "settings": {"transition": "Curie", "functional": "r2SCAN"}}, "method": {"name": "the spins' linear response, for the crystal as relaxed in r²SCAN+U (U = 1.7 eV on Mn)", "program": "dft"}, "notes": ["The remaining notes are on the crystal's structure and ground state.", "The magnetic orders were compared without spin–orbit coupling, which is strong on Ir, and can change which is lowest.", "r²SCAN+U can choose the wrong magnetic order, or give one to a crystal that really has none."], "caution": "The crystal's structure or ground state is in some doubt; see the notes after the results.", "structure": {"cell": {"a": 6.291, "b": 6.27, "c": 3.113}, "sites": [["Mn", "2a", 0, 0, 0], ["Ir", "2c", 0.5, 0, 0.5], ["O", "4h", 0.1954, 0, 0.5], ["O", "4i", 0, 0.3034, 0]], "relaxed_in": "r²SCAN+U (U = 1.7 eV on Mn)", "starting_structure": "a calculated one from the Open Quantum Materials Database"}, "ground_state": {"method": "r²SCAN+U", "program": "dft", "energy_above_hull_meV_per_atom": 11, "magnetic_order": "ferrimagnetic"}, "notes_on_the_results": {"notes": ["The calculation in r²SCAN gave no ordering temperature. The response leaves out the U with which the crystal was relaxed. The response couldn't be completed, as happens where a moment dies on the finer mesh or the state is unstable, so there are no values.", "The remaining notes are on the crystal's structure and ground state.", "The crystal comes out as a metal with its U, which suits insulators: a U favours moments, and an order of charges or orbitals that would open a gap can be missed."]}, "run_times": {"this_calculation": ["r²SCAN single point (6 atoms, 216 k-points, spin-polarised, light settings): 13 s on 4 vCPUs (Intel Xeon).", "r²SCAN single point with exchange couplings, stopped by an error (6 atoms, 1,458 k-points, spin-polarised): 11 min on 16 vCPUs (Intel Xeon).", "Together these used 3.0 vCPU-hours."]}}